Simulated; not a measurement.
{"formula": "CaGa4O7", "space_group": "C2/c", "property": "surface energy and band edges", "of": {"face": "(1 0 0)", "termination": "half a plane of CaO, with 2 O at 1.44 Å beneath it as cut"}, "method": {"name": "r²SCAN on a slab, with HSE06 for the band edges that are marked so", "program": "dft", "known_error": "In our tests on ten faces, ionisation energies were on average 0.4 eV off in HSE06 and 0.8 in r²SCAN, and up to 1.1 and 1.7 too low (MgO), and seven faces' affinities 0.3 and 0.4 eV off on average, and up to 0.9 and 1.2; the surface energy is untested."}, "notes": ["The band edges are the crystal's own, and leave out the face's states in the gap.", "The cut leaves half of one plane on each side, and a face that ends in a whole plane can have very different values.", "The cut breaks 7.8 Ca–O (2.31 to 2.33 Å) and 3.9 Ga–O (1.83 Å) bonds per nm², for the two new faces together.", "The slab is bare and stoichiometric. A learned potential (PET-OMat) chose its cut and starting positions, from which r²SCAN relaxed it, with its middle held. A reconstruction may have been missed.", "The remaining notes are on the crystal's structure and ground state.", "The gap in r²SCAN is typically 20 to 30% too narrow, by our tests."], "caution": "Some of these results are doubtful; see the notes after them.", "values": {"surface_energy_J_per_m2": 1.13, "ionisation_energy_eV": 6.38, "electron_affinity_eV": 3.06, "ionisation_energy_hse06_eV": 7.17, "electron_affinity_hse06_eV": 2.69, "gap_at_face_eV": 3.22, "empty_surface_states_below_conduction_bottom_eV": 0.11, "tensile_surface_stress_averaged_over_directions_N_per_m": -0.7, "outer_atoms_move_out_from_slab_middle_A": {"Ca": -0.86, "O": -0.41}}, "structure": {"cell": {"a": 13.113, "b": 9.119, "c": 5.617, "beta": 104.78}, "sites": [["Ca", "4e", 0, 0.2066, 0.25], ["Ga", "8f", 0.121, 0.4365, 0.7447], ["Ga", "8f", 0.16, 0.0852, 0.8134], ["O", "4e", 0, 0.464, 0.25], ["O", "8f", 0.1136, 0.25, 0.6355], ["O", "8f", 0.1141, 0.0659, 0.0935], ["O", "8f", 0.1929, 0.4384, 0.0801]], "relaxed_in": "r²SCAN", "starting_structure": "a measured one from the Crystallography Open Database", "slab": {"atoms": 72, "thickness_A": 19.0, "surface_cell": {"a": 5.62, "b": 9.12, "gamma": 90.0}}}, "ground_state": {"method": "r²SCAN", "program": "dft", "energy_above_hull_meV_per_atom": 0, "magnetic_order": "none"}, "notes_on_the_results": {"notes": ["Relaxing forms new Ga–O bonds of 1.91 Å in place of severed ones.", "It moves O atoms by up to 1.0 Å, so the values are of a face that has rearranged, and may no longer end as it was cut.", "The surface energy isn't converged with thickness: a thinner slab gives 1.22 J/m².", "The surface stress isn't converged with thickness: a thinner slab gives -0.4 N/m.", "Another cut of this face gives 1.3 J/m²."]}, "run_times": {"this_property": ["The learned potential PET-OMat, first guess at the structure, which DFT may not use (24 atoms): 12 s on 4 vCPUs (Intel Xeon).", "The learned potential PET-OMat, screening and relaxations of candidate slabs, 3 runs (at most 128 atoms): from 90 s (1 face) to 8.4 min (15 faces) on 16 vCPUs, summing to 12 min.", "r²SCAN relaxation in a fixed cell, 9 runs (cell with vacuum): from 25 s (48 atoms, 6 k-points, 5 steps) to 70 s (120 atoms, 6 k-points, 7 steps) on 16 vCPUs, summing to 6.9 min.", "r²SCAN relaxation in a fixed cell (48 atoms, 6 k-points, cell with vacuum, 5 steps): 42 s on 4 vCPUs (Intel Xeon 6975P-C).", "r²SCAN single point (72 atoms, 6 k-points, cell with vacuum): 3 s on one H100 GPU.", "r²SCAN single point, 6 runs: from 10 s (24 atoms, 36 k-points) to 46 s (72 atoms, 6 k-points, cell with vacuum) on 4 vCPUs, summing to 2.6 min.", "r²SCAN single point, 11 runs (cell with vacuum): from 10 s (48 atoms, 6 k-points) to 48 s (120 atoms, 6 k-points) on 16 vCPUs (AMD EPYC), summing to 4.4 min.", "r²SCAN single point with band energies, 5 runs (cell with vacuum): from 53 s (72 atoms, 12 k-points, bands at 18 k-points) to 1.9 min (120 atoms, 6 k-points, bands at 17 k-points) on 16 vCPUs (AMD EPYC), summing to 6.4 min.", "r²SCAN single point with band energies, 2 runs (24 atoms, bands at 1 k-point): 11 s (24 k-points) and 11 s (36 k-points) on 4 vCPUs (AMD EPYC).", "HSE06 single point with band energies (24 atoms, 24 k-points, bands at 1 k-point): 26 s on 16 vCPUs (AMD EPYC 9R45).", "HSE06 single point, 2 runs (72 atoms, 4 k-points, cell with vacuum): 23 to 27 min each on 32 vCPUs (AMD EPYC).", "HSE06 single point, 3 runs (48 atoms, 6 k-points, cell with vacuum): 11 to 19 min each on 16 vCPUs (AMD EPYC), summing to 43 min.", "Together these used 46 vCPU-hours and 3 s of an H100.", "These runs were for 5 cuts of its faces together."]}}